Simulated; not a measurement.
{"formula": "Tl2Ag2NpS4", "space_group": "C2/m", "property": "magnetic ordering temperature, exchange couplings and magnons", "method": {"name": "r²SCAN fit to collinear orders' energies, with a classical Monte Carlo", "program": "The DFT code and UppASD 6.0.2", "known_error": "Our tests had too few crystals with such spins to give its error."}, "notes": ["The couplings are from the energies of collinear orders, with the relaxed crystal held. 14 runs were made, in cells of up to 36 atoms. The k-meshes have 24 to 60 points.", "The Curie–Weiss temperature is much rougher than an ordering temperature, and can have the wrong sign where couplings compete.", "With the same couplings, quantum spins S would have mean-field and Curie–Weiss temperatures (S + 1)/S times as large as these classical ones.", "The remaining notes are on the crystal's structure and ground state.", "A partly filled 5f shell has several states in r²SCAN, and a calculation can end in one that is up to 0.1 eV per atom above the lowest, with another gap and another ranking of the magnetic orders.", "The ground state's moments on neptunium are the spins alone, without the orbital moments that spin–orbit coupling brings. The real moments on neptunium, and their order, may be quite different, or they may vanish.", "r²SCAN puts the filled 5f levels of neptunium too high and the empty ones too low, so the real gap may be much wider than r²SCAN's.", "With spin–orbit coupling a gap in r²SCAN is usually too narrow, so it needn't be nearer the real one than the gap without.", "r²SCAN can choose the wrong magnetic order, or give one to a crystal that really has none."], "caution": "Some of these results are doubtful; see the notes after them.", "structure": {"cell": {"a": 15.039, "b": 4.112, "c": 7.675, "beta": 111.72}, "sites": [["Tl", "4i", 0.1391, 0, 0.5671], ["Ag", "4i", 0.3207, 0, 0.0262], ["Np", "2a", 0, 0, 0], ["S", "4i", 0.1931, 0, 0.1921], ["S", "4i", 0.4941, 0, 0.2337]], "relaxed_in": "r²SCAN", "starting_structure": "a calculated one from the Alexandria database"}, "values": {"curie_temperature_K": null}, "ground_state": {"method": "r²SCAN", "program": "dft", "energy_above_hull_meV_per_atom": 3, "magnetic_order": "ferromagnetic"}, "notes_on_the_results": {"notes": ["The fit is too poor for any of the figures below to be given as a value. Such a misfit comes from couplings of more than two spins, from orbitals that are filled differently in different orders, or from longer couplings than could be fitted.", "They are fitted to E = −Σ J e·e over pairs of unit vectors, so a positive J favours parallel spins. There are 4 couplings, out to 8.2 Å, which take in those of longer bonds. Of the couplings, 3 are too small to tell from none, and taken as none. The fit misses the energies by 45 meV per spin, where those energies span 160 meV per spin. The spins are Np 3.0 μB, by the orders' net moments. Spin–orbit coupling is left out, and the functional describes the f moments of Np badly, so what follows may be far from the truth.", "The chief couplings in meV, each with the first atom's number of such neighbours: Np–Np +20.0 (4 at 7.80 Å).", "All of one atom's couplings add up to: Np +80.2 meV.", "In the model this order is stable against every small turn, so no spiral, canting or other order lies lower.", "In a classical Monte Carlo (UppASD) it orders at 131 K, against 310 K in mean field. In one direction its order has next to no stiffness, since its layers or chains are hardly coupled or since couplings cancel, and a lone layer or chain of such spins never quite orders. So the Monte Carlo's figure is only an estimate: the temperature at which the order spreads across the finite sample that was simulated, or across one of its layers. Whether and where the real crystal orders would depend on its anisotropy and on quantum fluctuations, which are left out. The Curie–Weiss temperature is +310 K for these classical spins.", "Magnons, by UppASD's linear spin-wave theory without anisotropy: their band is 107 meV wide, and some spins twist almost freely, at least in one direction, so no stiffness is given for the long waves."]}, "run_times": {"this_property": ["r²SCAN single point, 14 runs (spin-polarised): from 27 s to 7.7 min (both of those: 18 atoms, 48 k-points) on 16 vCPUs, summing to 42 min.", "UppASD, classical Heisenberg Monte Carlo temperature scan with the model's ground state and spin waves (1 spin and 2 couplings per cell, supercells of some thousands of spins): 25 s on 16 vCPUs (AMD EPYC).", "Together these used 11 vCPU-hours."]}}